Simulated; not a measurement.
{"formula": "BaIrSbO6", "space_group": "P312", "property": "Mössbauer parameters", "of": {"nucleus": "193Ir"}, "method": {"name": "r²SCAN", "program": "dft", "known_error": "These runs use the DFT code's usual PAW data, as the ground state did."}, "notes": ["The hyperfine field rests on the calculated magnetic order, leaves out its orbital and dipolar parts, which can be as large, and isn't given as a value. It has hardly been tested at this nucleus, and may be several times off.", "Spin–orbit coupling is left out, which can move the gradients at and beside Ir and Sb. In our tests it moved some heavy elements' by next to nothing, and Bi's in Bi₂Se₃ by over half.", "The gradients are those of the magnetic state, whose order, uneven filling of the orbitals or slight distortion can give a site a gradient or an asymmetry that the structure's symmetry forbids.", "The gradient at Ir depends on how its open d shell is filled, which spin–orbit coupling, left out here, can change. In our tests on four salts of Fe with nearly degenerate d orbitals, the splittings were mostly 1.6 to 3 times too large.", "The remaining notes are on the crystal's structure and ground state.", "The ground state's two gaps alone don't show whether spin–orbit coupling has inverted the bands.", "With spin–orbit coupling a gap in r²SCAN is usually too narrow, unless the bands are inverted, so it needn't be nearer the real one than the gap without.", "The magnetic orders were compared without spin–orbit coupling, which is strong on Ir, and can change which is lowest.", "r²SCAN can choose the wrong magnetic order, or give one to a crystal that really has none."], "caution": "The crystal's structure or ground state is in some doubt; see the notes after the results.", "structure": {"cell": {"a": 5.304, "c": 5.761}, "sites": [["Ba", "1a", 0, 0, 0], ["Ir", "1d", "1/3", "2/3", 0.5], ["Sb", "1f", "2/3", "1/3", 0.5], ["O", "6l", 0.0047, 0.3886, 0.3073]], "relaxed_in": "r²SCAN", "starting_structure": "a calculated one from the Alexandria database"}, "values": {"sites": {"Ir": {"isomer_shift_mm_per_s": -0.08, "quadrupole_splitting_mm_per_s": -5.42, "Vzz_1e21_V_per_m2": -35.1, "asymmetry": 0, "Vzz_axis": "along c", "contact_hyperfine_field_T": null}}}, "ground_state": {"method": "r²SCAN", "program": "dft", "energy_above_hull_meV_per_atom": 39, "magnetic_order": "antiferromagnetic"}, "notes_on_the_results": {"notes": ["The parameters are for atoms at rest. Velocities are for the γ ray of 73 keV. The splitting has the sign of eQVzz, for the ground level's tabulated quadrupole moment Q of +751 mb (Stone, IAEA, INDC(NDS)-0833, 2021).", "At Ir the calculation gives a contact hyperfine field of size 69.1 T.", "By Löwdin's projections in the DFT code, Ir's d orbitals hold 6.74 electrons, and dxy + dx²−y² − (dxz + dyz)/2 − dz² is −0.41, with z along the axis of Vzz. These counts move charge from anions to cations, so they compare only between sites with like neighbours, and to about 0.03 electron. A positive imbalance makes Vzz more positive, but uneven p orbitals, which aren't counted, often outweigh it.", "The isomer shift is against Ir metal, from the density at the nucleus by a straight line that is fitted to the measured shifts of 7 sites. So few sites make the known error itself unsure, and five of them are complex ions, which we calculated in salts of our own choice.", "The remaining notes are on the crystal's structure and ground state.", "Without a U, the gap in r²SCAN of a compound with moments on an open d shell can be several times too narrow.", "By the formula's charges, its Ir has four 5d electrons, and in an octahedron spin–orbit coupling usually leaves such an ion with no moment (J = 0). So the real crystal may well have no moments on Ir, and no order of them. In our tests K₂OsBr₆ and Ba₂YIrO₆ kept their moments even with the coupling, though both are really non-magnetic (Warzanowski et al., doi:10.1103/PhysRevB.108.125120, 2023; and Hammerath et al., arXiv:1707.06027, 2017)."]}, "run_times": {"this_property": ["r²SCAN single point with electric field gradients (18 atoms, 196 k-points, spin-polarised): 96 s on 4 vCPUs (Intel Xeon).", "r²SCAN single point (18 atoms, 196 k-points, spin-polarised): 21 s on 16 vCPUs (AMD EPYC).", "Together these used 12 vCPU-minutes."]}}